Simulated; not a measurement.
{"formula": "Li2SrMgCl6", "space_group": "R3", "property": "spin–orbit splittings at the band edges", "method": {"name": "r²SCAN with spin–orbit coupling", "program": "dft", "known_error": "In our tests on 11 semiconductors with no atom heavier than tellurium, r²SCAN's split-off energies were typically 5% under the measured ones (in Carrier and Wei, arXiv:cond-mat/0403409), while its gaps are usually too narrow, and its spin splittings have had only one test against measurement (Sakano et al., arXiv:1205.3005)."}, "notes": ["The bands, and so the gap, were made self-consistent with spin–orbit coupling, with no atom moved.", "The remaining notes are on the crystal's structure and ground state.", "The gap of a halide in r²SCAN is typically 25 to 35% too narrow, by our tests."], "caution": "Some of these results are doubtful; see the notes after them.", "structure": {"cell": {"a": 6.598, "c": 18.106}, "sites": [["Li", "3a", 0, 0, 0], ["Li", "3a", 0, 0, 0.4916], ["Sr", "3a", 0, 0, 0.2015], ["Mg", "3a", 0, 0, 0.6912], ["Cl", "9b", 0.0001, 0.3366, 0.4271], ["Cl", "9b", 0.0181, 0.6206, 0.2683]], "relaxed_in": "r²SCAN", "starting_structure": "a calculated one from the Alexandria database"}, "values": {"r²SCAN_gap_without_the_coupling_eV": 6.31, "r²SCAN_gap_with_the_coupling_eV": 6.29, "valence_top_at": "Γ", "conduction_bottom_at": "Γ", "valence_spin_splitting_meV": 0, "valence_spin_splitting_coefficient_α_eV_Å": "under 0.05", "conduction_spin_splitting_meV": 0, "conduction_spin_splitting_coefficient_α_eV_Å": "under 0.05"}, "ground_state": {"method": "r²SCAN", "program": "dft", "energy_above_hull_meV_per_atom": 49, "magnetic_order": "none"}, "notes_on_the_results": {"notes": ["Without the coupling, the valence edge at Γ has three levels within 81 meV. With it, the second pair of levels there lies 66 meV lower than the first, and the third 155 meV lower. The closest fit to one threefold level has a split-off energy of 107 meV. That doesn't count as a value, since without the coupling another level lies only 221 meV beyond them, and may be among those pairs.", "Without the coupling, the conduction edge isn't a threefold level that lies clear of the other bands, so it gets no split-off energy.", "Spins at the valence edge: the band's two branches lie within 1 meV of each other. Near Γ they have no splitting that is linear in k, or one with a coefficient under 0.05 eV Å. The fit gives about 0.026, which is too small to be resolved here.", "Spins at the conduction edge: the band's two branches lie within 1 meV of each other. Near Γ they have no splitting that is linear in k, or one with a coefficient under 0.05 eV Å."]}, "run_times": {"this_property": ["r²SCAN+SOC single point with band energies (10 atoms, 50 k-points, with a search for the band edges over many further k-points): 14 s on 16 vCPUs (Intel Xeon)."]}}